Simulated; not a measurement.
{"formula": "CrPt7", "space_group": "Fm-3m", "property": "magnetic moments under pressure", "method": {"name": "r²SCAN, from cells of slightly less and more volume with the shape and atoms relaxed, at 0 K", "program": "dft", "known_error": "In our tests of r²SCAN on three strongly magnetic metals, the net moment's fall with pressure was within 12% of the measured one in two of them, but three times too small in YFe₂, and in 29 crystals whose d ln m/d ln V was 1 or more, another meta-GGA found no magnetic order in half, and typically differed by a factor of two in the rest."}, "notes": ["The values leave out spin–orbit coupling.", "The remaining notes are on the crystal's structure and ground state.", "r²SCAN puts the magnetic metals Cr, Fe and Co too low in energy beside many of their compounds, so one that has been made can seem unstable, most of all where that element is among its competing phases.", "r²SCAN can give a metal moments that are too large, or that the real one lacks, and can choose the wrong order."], "values": {"log_moment_slope_with_log_volume": null, "hydrostatic_bulk_modulus_GPa": null}, "structure": {"cell": {"a": 7.852}, "sites": [["Cr", "4a", 0, 0, 0], ["Pt", "4b", 0.5, 0.5, 0.5], ["Pt", "24d", 0, 0.25, 0.25]], "relaxed_in": "r²SCAN", "starting_structure": "a calculated one from the Alexandria database"}, "ground_state": {"method": "r²SCAN", "program": "dft", "energy_above_hull_meV_per_atom": 23, "magnetic_order": "ferromagnetic"}, "notes_on_the_results": {"notes": ["The moments end in another state, even with no strain, so the numbers that follow may be far off, and don't count as results. With 2% less and more volume (steps of 0.02 in ln V), and the shape and atoms relaxed, in the same magnetic order, the pressure changes by +5.28 and −4.75 GPa, which is a bulk modulus of 251 GPa. The integral of the spin density's size, which is 0.51 μB per atom, changes by −0.88% when squeezed and by +1.10% when stretched, so d ln m/d ln V is 0.49. The net moment changes by +0.027 and −0.082 μB per formula unit."]}, "run_times": {"this_property": ["r²SCAN relaxation in a fixed cell, 3 runs (8 atoms, 9×9×9 k-mesh, spin-polarised, 1 step): 6 to 12 s each on 16 vCPUs (Intel Xeon), summing to 27 s."]}}